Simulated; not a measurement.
{"formula": "BaZn2(BO3)2", "space_group": "P-1", "property": "effective masses", "method": {"name": "r²SCAN without spin–orbit coupling or phonons, as the bare bands' conductivity masses, averaged over each edge's carriers at 300 K", "program": "The DFT code and BoltzTraP2 26.3.1", "known_error": "We have no test on bands as narrow as its holes', whose masses depend strongly on the functional, and whose real carriers often hop as small polarons, while in our tests the electrons' masses of 12 semiconductors were 8% off HSE06's."}, "notes": ["A carrier's mass is the harmonic mean over directions.", "The distance to the next band is the least at one k-point, among the states within 0.1 eV of the edge.", "Coordinates of k are in the reciprocal axes of the conventional cell.", "The remaining notes are on the crystal's structure and ground state.", "The gap in r²SCAN is typically 20 to 30% too narrow, by our tests."], "caution": "The crystal's structure or ground state is in some doubt; see the notes after the results.", "values": {"electron_mass_mₑ": 0.52, "electron_masses_by_direction_mₑ": {"at 16° from the normal to the bc plane": 0.46, "at 7° from [01−1]": 0.5, "at 7° from [111]": 0.61}, "electron_density_of_states_mass_mₑ": 0.51, "effective_density_of_conduction_states_at_300_K_per_cm3": 9.2e+18, "conduction_bottom_at": "Γ", "distance_to_the_next_conduction_band_eV": 2.26, "hole_mass_mₑ": 3.8, "hole_masses_by_direction_mₑ": {"at 26° from [101]": 2.0, "at 4° from [11−1]": 5.2, "at 23° from [1−1−1]": 10}, "hole_density_of_states_mass_mₑ": 7.1, "effective_density_of_valence_states_at_300_K_per_cm3": 4.7e+20, "valence_top_at": "near k = (0.59, 0.26, 0.13)", "distance_to_the_next_valence_band_eV": 0.17}, "structure": {"cell": {"a": 4.964, "b": 5.14, "c": 6.901, "alpha": 86.95, "beta": 72.48, "gamma": 62.17}, "sites": [["Ba", "1a", 0, 0, 0], ["Zn", "2i", 0.439, 0.3073, 0.6414], ["B", "2i", 0.2578, 0.3154, 0.279], ["O", "2i", 0.0186, 0.5497, 0.2283], ["O", "2i", 0.3105, 0.032, 0.2489], ["O", "2i", 0.4819, 0.3506, 0.3439]], "relaxed_in": "r²SCAN", "starting_structure": "a calculated one from the Alexandria database"}, "ground_state": {"method": "r²SCAN", "program": "dft", "energy_above_hull_meV_per_atom": 38, "magnetic_order": "none"}, "notes_on_the_results": {"notes": ["The remaining notes are on the crystal's structure and ground state.", "Another structure of this formula, a measured one (COD 1511004) in space group P2_12_12_1, lies 33 meV per atom below the crystal."]}, "run_times": {"this_property": ["r²SCAN single point with band energies, 5 runs (11 atoms, 75 k-points): from 6 s (bands at 305 k-points) to 9 s (bands at 320 k-points) on 16 vCPUs (AMD EPYC), summing to 40 s.", "r²SCAN single point with band energies (11 atoms, 75 k-points, bands at 1 k-point): 9 s on 4 vCPUs (AMD EPYC).", "BoltzTraP2, band interpolation and Boltzmann transport (11 atoms, 3 bands, 719 irreducible k-points): 22 s on 4 vCPUs (AMD EPYC).", "Together these used 13 vCPU-minutes."]}}